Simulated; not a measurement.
{"formula": "Na2TlAlO4", "space_group": "I-4", "property": "effective masses", "method": {"name": "r²SCAN without spin–orbit coupling or phonons, as the bare bands' conductivity masses, averaged over each edge's carriers at 300 K", "program": "The DFT code and BoltzTraP2 26.3.1", "known_error": "We have no test on bands as narrow as its holes', whose masses depend strongly on the functional, and whose real carriers often hop as small polarons, while in our tests the electrons' masses of 12 semiconductors were 8% off HSE06's."}, "notes": ["A carrier's mass is the harmonic mean over directions.", "The distance to the next band is the least at one k-point, among the states within 0.1 eV of the edge.", "Coordinates of k are in the reciprocal axes of the conventional cell.", "The remaining notes are on the crystal's structure and ground state.", "The gap in r²SCAN is typically 20 to 30% too narrow, by our tests."], "values": {"electron_mass_mₑ": 0.45, "electron_masses_by_direction_mₑ": {"in the ab plane": 0.47, "along c": 0.42}, "electron_density_of_states_mass_mₑ": 0.44, "effective_density_of_conduction_states_at_300_K_per_cm3": 7.4e+18, "conduction_bottom_at": "Γ", "distance_to_the_next_conduction_band_eV": "over 5", "hole_mass_mₑ": 3.4, "hole_masses_by_direction_mₑ": {"in the ab plane": 3.2, "along c": 3.8}, "hole_density_of_states_mass_mₑ": 6.0, "effective_density_of_valence_states_at_300_K_per_cm3": 3.6e+20, "valence_top_at": "zone-boundary point k = (0.5, 0.5, 0)", "distance_to_the_next_valence_band_eV": 0.13}, "structure": {"cell": {"a": 5.2, "c": 8.458}, "sites": [["Na", "2a", 0, 0, 0], ["Na", "2c", 0, 0.5, 0.25], ["Tl", "2b", 0, 0, 0.5], ["Al", "2d", 0, 0.5, 0.75], ["O", "8g", 0.1949, 0.285, 0.6397]], "relaxed_in": "r²SCAN", "starting_structure": "a calculated one from the Alexandria database"}, "ground_state": {"method": "r²SCAN", "program": "dft", "energy_above_hull_meV_per_atom": 89, "magnetic_order": "none"}, "notes_on_the_results": {"notes": ["Electrons, whose edge lies at Γ: 0.47 mₑ in the ab plane and 0.42 along c, with a harmonic mean of 0.45. Their density-of-states mass, with all bands and valleys, is 0.44 mₑ. At the edge's own wavevector, the next band lies 5.38 eV higher. Among the states within 0.1 eV of the edge, that vertical distance falls to about 5.24 eV."]}, "run_times": {"this_property": ["r²SCAN single point with band energies, 3 runs (8 atoms, 75 k-points): from 10 s (bands at 30 k-points) to 25 s (bands at 184 k-points) on 4 vCPUs (Intel Xeon), summing to 50 s.", "r²SCAN single point with band energies, 3 runs (8 atoms, 75 k-points): from 9 s to 15 s (both of those: bands at 320 k-points) on 16 vCPUs (Intel Xeon), summing to 39 s.", "BoltzTraP2, band interpolation and Boltzmann transport (8 atoms, 4 bands, 539 irreducible k-points): 25 s on 4 vCPUs (AMD EPYC).", "Together these used 15 vCPU-minutes."]}}